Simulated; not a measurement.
{"subject": "A step of wet etching: the Si–Si bond of SiF₃–SiH₃, attacked in water by H₃O⁺ (hydrolysis), with 3 further water molecules", "context": "The cluster is a free molecule that stands for one site of silicon, with no lattice to hold it. The etchant is met in acid baths. Clusters and etchants are crossed systematically, so this needn't be a workable etch, and one step's rate isn't a film's etch rate.", "cluster_smiles": "F[Si:1](F)(F)[SiH3:2]", "etchant_smiles": "[OH3+:3]", "numbered_atoms": "1 is the centre, 2 leaves it, and 3 or an atom like it attacks. Protons on N, O, S and halogens are free to move, so the names are of the starting forms.", "total_charge": 1, "method": {"search": "A learned potential (OrbMol-v2), with a correction for the solvent that we fitted to DFT, searched at random for the complexes, intermediates and saddles, with protons passing directly or by way of the other molecules. It kept only paths on which the named etchant breaks the named bond, though a water may bind the centre too, and which leave the cluster's other bonds whole. So an attack by another of the molecules, on another bond or on a capping group may be faster. Most of that search ran on a quicker network that we taught to copy the potential, which then refined the lowest. All structures are closed shells, so no path by way of radicals, or of the solid's own electrons and holes, was searched.", "structures_and_vibrations": "B3LYP-D4 in PySCF, in a C-PCM continuum of water with SMD's radii (but at least 2 Å for metals), then converged the lowest candidates, followed each saddle downhill to both its ends by relaxations in short steps, and gave the vibrations, by differences of its forces. Its basis is def2-SVP on H to F, and def2-TZVP on heavier atoms without the main groups' f functions, with diffuse functions on N, chalcogens and halogens. Every structure, vibration and energy here is from DFT or beyond. ", "energies": "Final energies are single points by PySCF, in the def2-TZVPD basis with density fitting, in SMD's continuum of water at 25 °C, with SMD18's radii for Br and I and at least 2 Å for each metal. Elements past Kr have def2's scalar-relativistic core potentials, and there is no other relativity, no spin–orbit coupling and no counterpoise correction. The second continuum is C-PCM, with 1.2 times the van der Waals radii (1.32 Å for H, and at least 2.4 Å for metals) and no surface tensions. The values in a vacuum are on the same structures. There most ions with two or more negative charges don't bind their last electrons, which only the basis holds in. CCSD(T) is a composite estimate of its basis limit in a vacuum, with ωB97M-V's solvation energy added: Hartree–Fock in quadruple zeta, MP2's correlation extrapolated from triple and quadruple zeta (both by PySCF), and Psi4's DLPNO-CCSD(T) less its local MP2 in triple zeta, with its normal cut-offs, but for a tight one on pairs and looser ones on triples. The bases are jun-cc-pV(n+d)Z for H, B to F and Al to Cl, cc-pwCVnZ for the d block, and aug-cc-pwCVnZ less its highest diffuse shell for the heavier p block, with core potentials from Cu on. The d block's outer cores and the heavier p block's d shells are correlated, and other cores are frozen. On 14 small reactions of ours, the local approximation was 0.014 eV (0.6% of their mean size) from canonical CCSD(T) on average, and at most 0.04 eV (3%), and bound every complex a little too weakly.", "charges_and_bond_orders": "Charges, Wiberg's bond orders (both in intrinsic atomic orbitals) and frontier levels are ωB97M-V's in SMD. Atoms are numbered by their lines in that point's own structure, and angles are in degrees.", "free_energies": "A free energy adds to each method's energy the zero-point and thermal terms of a rigid rotor and harmonic oscillator, with Grimme's free-rotor entropy for soft modes, at 1 mol/L. Each state is the lowest arrangement that was found for it, with no symmetry number or entropy of conformers, so values are for one bond. Changes of conformer and of hydrogen bonds, the moves of protons away from an intermediate's centre or within the reactants' and products' complexes, and a metal's uptake of water are all taken to be fast.", "barriers_and_rates": "The barrier is the largest rise in free energy along the path, from the separate reactants, their complex, or any intermediate that is reached before that rise's top. B3LYP-D4, with estimated thermal terms, judges which minima off the path are so reached. But where such a minimum seemed deep enough to raise the barrier, and its way in lay within about 30 kJ/mol of that top, ωB97M-V at 25 °C settles it for all methods. Every method's barrier is along the path that is lowest by ωB97M-V, which needn't be its own lowest. Rates are Eyring's, with no tunnelling or recrossing. The continuum is that of pure water at 25 °C at every temperature, which is a rough stand-in for a hot or concentrated bath, and its own entropy is counted in the energy. Bringing molecules together costs a gas's entropy here, so a barrier from the separate reactants probably grows too fast with temperature, by roughly 15 kJ/mol in 100 K, and these rates give no reliable activation energy."}, "known_errors": "These calculations missed their check against measurements, in every method. On 31 measured rates of molecules in water, ωB97M-V's barriers are 13 kJ/mol (17%) off on average, which is over a hundredfold in rate. It orders 49 of 53 clearly different pairs of molecules' rates rightly, but its differences are about as far off as the measured ones are large. Against 19 etch rates of Si, Ge and their compounds, each taken as one site's barrier, it's 27 kJ/mol (30%) off, and orders only 16 of 21 clear pairs rightly, so it doesn't predict selectivities. Its 22 activation energies are 30 kJ/mol (51%) too low on average. No molecule tested an oxidation, fluoride's attack on Si, or any bond of Si or Ge but Si–O, and nothing tested HfO₂, ZrO₂, a low-k film or any III–V compound but AlN. For Si–Si and Si–H bonds, ωB97M-V's barriers are 4 kJ/mol (5%) off on average against five etch rates of silicon, in baths with no oxidant. H₃O⁺ has to stay beside the bond, and one of its own few waters attacks, so its barrier is probably higher than in a bath. Water's own path also runs in such a bath, so a barrier above water's doesn't mean that this etchant slows the step. In our own tests, three new searches in place of the one, with an earlier and less thorough way of following them up, moved 102 barriers by 4 kJ/mol (6%) on average, 13 of them by over 10, and by at most 26. Converging and vibrating the structures again in a triple-zeta basis on every atom moved 21 smaller cases' barriers by 1.2 kJ/mol (1.4%) on average, and by at most 4. The forces leave out the grid's response. Adding it, on a finer grid, moved 34 structures' free energies by 0.3 kJ/mol on average (0.4% of a typical barrier), and by at most 3.", "separate_reactants": {"about": "The zero of every level is the cluster alone at 1 mol/L, and the etchant together with its waters at 1 mol/L, each in the continuum.", "cluster": {"centre": "Si2", "centre's_charge": 1.7, "centre's_neighbours": [{"atoms": "Si2–Si5", "group": "SiH₃, which leaves", "length_ang": 2.333, "bond_order": 0.93, "charge": 0.36}, {"atoms": "Si2–F1", "group": "F", "length_ang": 1.603, "bond_order": 0.65, "charge": -0.58, "hydrogen_bonds_accepted": 0, "angle_from_the_leaving_atom": 114}, {"atoms": "Si2–F3", "group": "F", "length_ang": 1.603, "bond_order": 0.65, "charge": -0.58, "hydrogen_bonds_accepted": 0, "angle_from_the_leaving_atom": 114}, {"atoms": "Si2–F4", "group": "F", "length_ang": 1.603, "bond_order": 0.65, "charge": -0.58, "hydrogen_bonds_accepted": 0, "angle_from_the_leaving_atom": 114}], "highest_filled_eV": -11.341, "lowest_empty_eV": 0.839}, "etchant_with_its_waters": {"molecules": "H₃O⁺ + 3 H₂O", "highest_filled_eV": -12.24, "imaginary_modes_counted_as_real_per_cm": ["30i"]}}, "mechanism": "associative: the centre takes a new group, and the bond breaks afterwards", "lowest_path_found": [{"point": "the reactants' complex", "molecules": "Si₂H₃F₃ + H₃O⁺ + 3 H₂O", "free_energy_at_25_C_kJ_per_mol": {"ωB97M-V": 37.9, "PBE0-D3(BJ)": 39.3, "r²SCAN-D4": 36.1, "LC-ωPBE-D3(BJ)": 41.3, "CCSD(T)": 40.6, "ωB97M-V in C-PCM": 43.8}, "energy_without_thermal_terms_by_ωB97M-V_kJ_per_mol": -22.6, "centre": "Si2", "centre's_charge": 1.67, "centre's_neighbours": [{"atoms": "Si2–Si5", "group": "SiH₃, which leaves", "length_ang": 2.332, "bond_order": 0.93, "charge": 0.36}, {"atoms": "Si2–F1", "group": "F", "length_ang": 1.605, "bond_order": 0.64, "charge": -0.57, "hydrogen_bonds_accepted": 0, "angle_from_the_leaving_atom": 116}, {"atoms": "Si2–F3", "group": "F", "length_ang": 1.61, "bond_order": 0.64, "charge": -0.58, "hydrogen_bonds_accepted": 0, "angle_from_the_leaving_atom": 111}, {"atoms": "Si2–F4", "group": "F", "length_ang": 1.606, "bond_order": 0.64, "charge": -0.57, "hydrogen_bonds_accepted": 0, "angle_from_the_leaving_atom": 116}]}, {"point": "saddle 1", "what": "Between the two ends of its descents, Si2–O6 forms and H14 moves from O6 to O7.", "unstable_mode_per_cm": "179i", "that_mode_mostly_changes": ["Si2–O6"], "free_energy_at_25_C_kJ_per_mol": {"ωB97M-V": 97.4, "PBE0-D3(BJ)": 101.8, "r²SCAN-D4": 95.7, "LC-ωPBE-D3(BJ)": 102.8, "CCSD(T)": 105.3, "ωB97M-V in C-PCM": 112.8}, "energy_without_thermal_terms_by_ωB97M-V_kJ_per_mol": 33.0, "centre": "Si2", "centre's_charge": 1.67, "centre's_neighbours": [{"atoms": "Si2–Si5", "group": "SiH₃, which leaves", "length_ang": 2.345, "bond_order": 0.91, "charge": 0.31}, {"atoms": "Si2–F1", "group": "F", "length_ang": 1.611, "bond_order": 0.64, "charge": -0.57, "hydrogen_bonds_accepted": 0, "angle_from_the_leaving_atom": 104}, {"atoms": "Si2–F3", "group": "F", "length_ang": 1.613, "bond_order": 0.63, "charge": -0.57, "hydrogen_bonds_accepted": 0, "angle_from_the_leaving_atom": 102}, {"atoms": "Si2–F4", "group": "F", "length_ang": 1.631, "bond_order": 0.59, "charge": -0.56, "hydrogen_bonds_accepted": 1, "angle_from_the_leaving_atom": 101}, {"atoms": "Si2–O6", "group": "OH₂", "length_ang": 2.31, "bond_order": 0.23, "charge": -0.74, "hydrogen_bonds_accepted": 0, "angle_from_the_leaving_atom": 178}], "other_imaginary_modes_counted_as_real_per_cm": ["21i"]}, {"point": "intermediate 1", "what": "an adduct", "molecules": "Si₂H₄OF₃⁻ + 2 H₃O⁺ + H₂O", "free_energy_at_25_C_kJ_per_mol": {"ωB97M-V": 66.1, "PBE0-D3(BJ)": 65.7, "r²SCAN-D4": 59.7, "LC-ωPBE-D3(BJ)": 65.8, "CCSD(T)": 78.0, "ωB97M-V in C-PCM": 89.0}, "energy_without_thermal_terms_by_ωB97M-V_kJ_per_mol": -6.6, "centre": "Si2", "centre's_charge": 1.64, "centre's_neighbours": [{"atoms": "Si2–Si5", "group": "SiH₃, which leaves", "length_ang": 2.343, "bond_order": 0.9, "charge": 0.3}, {"atoms": "Si2–F1", "group": "F", "length_ang": 1.699, "bond_order": 0.51, "charge": -0.65, "hydrogen_bonds_accepted": 0, "angle_from_the_leaving_atom": 95}, {"atoms": "Si2–F3", "group": "F", "length_ang": 1.79, "bond_order": 0.41, "charge": -0.59, "hydrogen_bonds_accepted": 1, "angle_from_the_leaving_atom": 87}, {"atoms": "Si2–F4", "group": "F", "length_ang": 1.64, "bond_order": 0.6, "charge": -0.6, "hydrogen_bonds_accepted": 0, "angle_from_the_leaving_atom": 121}, {"atoms": "Si2–O7", "group": "OH", "length_ang": 1.696, "bond_order": 0.65, "charge": -0.82, "hydrogen_bonds_accepted": 1, "angle_from_the_leaving_atom": 125}]}, {"point": "saddle 2", "what": "Between the two ends of its descents, Si2–Si5 breaks and H19 moves from O8 to Si5.", "unstable_mode_per_cm": "207i", "that_mode_mostly_changes": ["Si2–Si5", "Si5–H19"], "free_energy_at_25_C_kJ_per_mol": {"ωB97M-V": 169.8, "PBE0-D3(BJ)": 167.7, "r²SCAN-D4": 157.9, "LC-ωPBE-D3(BJ)": 184.6, "CCSD(T)": 185.0, "ωB97M-V in C-PCM": 202.8}, "energy_without_thermal_terms_by_ωB97M-V_kJ_per_mol": 100.7, "centre": "Si2", "centre's_charge": 2.04, "centre's_neighbours": [{"atoms": "Si2–Si5", "group": "SiH₃, which leaves", "length_ang": 3.131, "bond_order": 0.23, "charge": -0.16}, {"atoms": "Si2–F1", "group": "F", "length_ang": 1.592, "bond_order": 0.65, "charge": -0.56, "hydrogen_bonds_accepted": 0, "angle_from_the_leaving_atom": 71}, {"atoms": "Si2–F3", "group": "F", "length_ang": 1.609, "bond_order": 0.62, "charge": -0.59, "hydrogen_bonds_accepted": 0, "angle_from_the_leaving_atom": 172}, {"atoms": "Si2–F4", "group": "F", "length_ang": 1.594, "bond_order": 0.65, "charge": -0.56, "hydrogen_bonds_accepted": 0, "angle_from_the_leaving_atom": 83}, {"atoms": "Si2–O7", "group": "OH", "length_ang": 1.633, "bond_order": 0.74, "charge": -0.85, "hydrogen_bonds_accepted": 1, "angle_from_the_leaving_atom": 86}], "other_changing_bonds": [{"atoms": "Si5–H19", "length_ang": 2.174, "bond_order": 0.23}, {"atoms": "O8–H19", "length_ang": 1.054, "bond_order": 0.61}]}, {"point": "the products' complex", "molecules": "SiHOF₃ + SiH₄ + H₃O⁺ + 2 H₂O", "energy_without_thermal_terms_by_ωB97M-V_kJ_per_mol": -115.9, "centre": "Si2", "centre's_charge": 2.14, "centre's_neighbours": [{"atoms": "Si2–Si5", "group": "SiH₄, which leaves", "length_ang": 4.106, "bond_order": 0, "charge": 0.57}, {"atoms": "Si2–F1", "group": "F", "length_ang": 1.586, "bond_order": 0.66, "charge": -0.57, "hydrogen_bonds_accepted": 0}, {"atoms": "Si2–F3", "group": "F", "length_ang": 1.588, "bond_order": 0.66, "charge": -0.57, "hydrogen_bonds_accepted": 0}, {"atoms": "Si2–F4", "group": "F", "length_ang": 1.584, "bond_order": 0.66, "charge": -0.57, "hydrogen_bonds_accepted": 0}, {"atoms": "Si2–O7", "group": "OH", "length_ang": 1.587, "bond_order": 0.82, "charge": -0.9, "hydrogen_bonds_accepted": 1}]}], "barrier": {"range_over_the_methods_kJ_per_mol": 44.9, "that_range_as_percent_of_ωB97M-V's_barrier": 26, "by_ωB97M-V_it_runs": "from the separate reactants to saddle 2", "its_parts_by_ωB97M-V_kJ_per_mol": {"energy_in_a_vacuum": 273.7, "the_continuum": -173.0, "zero_point_energy": 9.6, "thermal_enthalpy": -6.2, "minus_T_times_entropy": 65.7}, "the_same_rise_by_the_structures'_B3LYP-D4_kJ_per_mol": 183.2}, "rates": [{"celsius": 25, "barrier_by_ωB97M-V_kJ_per_mol": 169.8, "log10_of_the_rate_per_second_with_1_mol_per_L_of_etchant": {"ωB97M-V": -16.9, "PBE0-D3(BJ)": -16.6, "r²SCAN-D4": -14.9, "LC-ωPBE-D3(BJ)": -19.5, "CCSD(T)": -19.6, "ωB97M-V in C-PCM": -22.7}, "log10_of_the_dilute_rate_constant_from_the_separate_reactants_by_ωB97M-V_L_per_mol_s": -16.9}, {"celsius": 80, "barrier_by_ωB97M-V_kJ_per_mol": 181.4, "log10_of_the_rate_per_second_with_1_mol_per_L_of_etchant": {"ωB97M-V": -14.0, "PBE0-D3(BJ)": -13.7, "r²SCAN-D4": -12.2, "LC-ωPBE-D3(BJ)": -16.2, "CCSD(T)": -16.2, "ωB97M-V in C-PCM": -18.9}}, {"celsius": 160, "barrier_by_ωB97M-V_kJ_per_mol": 198.3, "log10_of_the_rate_per_second_with_1_mol_per_L_of_etchant": {"ωB97M-V": -11.0, "PBE0-D3(BJ)": -10.7, "r²SCAN-D4": -9.5, "LC-ωPBE-D3(BJ)": -12.7, "CCSD(T)": -12.8, "ωB97M-V in C-PCM": -14.9}}], "net_reaction": {"about": "That bond's reaction with the neutral reagent, between separate molecules in the continuum with no explicit water, each at 1 mol/L but for water, which is pure. Against eight measured equilibria, ωB97M-V's net reactions are 28 kJ/mol (109%) too favourable for the four in which HF replaces a borate's OH, and 6 (47%) off on average for the rest.", "smiles": "F[Si](F)(F)[SiH3] + O >> O[Si](F)(F)F + [SiH4]", "free_energy_at_25_C_kJ_per_mol": {"ωB97M-V": -119.7, "PBE0-D3(BJ)": -102.6, "r²SCAN-D4": -118.1, "LC-ωPBE-D3(BJ)": -106.5, "CCSD(T)": -119.0, "ωB97M-V in C-PCM": -124.4}, "energy_without_thermal_terms_by_ωB97M-V_kJ_per_mol": -105.2}, "other_saddles_or_held_points": {"about": "These are the structures' own B3LYP-D4 energies, with no thermal terms, above the reactants' complex. None is on the paths above.", "list": [{"between": ["the reactants' complex", "an adduct"], "is_a_saddle": true, "energy_kJ_per_mol": 13.9, "changing_bonds_ang": ["Si–O 2.24"]}, {"between": ["the products' complex", "an adduct"], "is_a_saddle": true, "energy_kJ_per_mol": 155.3, "changing_bonds_ang": ["Si–Si 2.55", "Si–H 1.82", "O–H 1.49", "O–H 1.04", "O–H 1.31"]}]}, "starts_in_the_search": 8328, "series": ["Si–SiH₃, with F or SiH₃ on the centre, in which what changes is the number of SiH₃ groups on the centre", "Si–SiH₃, with H or F on the centre, in which what changes is the number of F groups on the centre", "Si–SiH₃, with OH or F on the centre, in which what changes is the number of F groups on the centre", "MF₃–M′H₃, in which what changes is the elements M and M′", "SiF₃ bound to a larger piece of Si or SiGe, in which what changes is the group that leaves", "SiF₃ bound to a substituted Si, in which what changes is the group that leaves", "SiF₃ bound to a dopant, in which what changes is the group that leaves", "SiF₃–SiH₃ with each etchant"], "structures_ang": {"the separate cluster": ["F 1.771 1.424 -0.032", "Si 0.214 1.066 0.100", "F -0.516 1.972 -1.004", "F -0.239 1.682 1.509", "Si -0.243 -1.211 -0.113", "H 0.232 -1.633 -1.451", "H 0.488 -1.914 0.967", "H -1.707 -1.386 0.023"], "the reactants' complex": ["F 0.778 -1.275 -0.842", "Si 1.532 -0.927 0.532", "F 2.068 -2.363 1.023", "F 0.387 -0.585 1.606", "Si 3.267 0.624 0.375", "O -2.070 0.631 -0.574", "O -2.578 -0.443 1.702", "O 0.349 1.586 -0.367", "O -1.839 -1.274 -2.280", "H 2.969 1.743 1.296", "H 4.519 -0.060 0.776", "H 3.351 1.080 -1.030", "H -2.011 -0.138 -1.251", "H -1.141 1.037 -0.501", "H -2.297 0.225 0.340", "H -3.028 0.147 2.329", "H -1.708 -0.618 2.097", "H 0.370 2.339 0.248", "H 0.632 1.953 -1.221", "H -1.015 -1.733 -2.045", "H -2.534 -1.949 -2.212"], "saddle 1": ["F -2.025 1.680 -1.898", "Si -1.310 0.668 -0.868", "F -1.110 1.173 0.651", "F -0.045 -0.141 -1.505", "Si -2.878 -1.054 -0.600", "O 0.250 2.361 -1.061", "O 2.352 1.696 0.491", "O 1.317 -2.107 -0.089", "O 1.386 -0.614 1.877", "H -2.301 -2.103 0.281", "H -4.119 -0.527 0.022", "H -3.210 -1.658 -1.916", "H 1.331 -1.497 0.801", "H 1.055 2.158 -0.511", "H 0.577 2.483 -1.966", "H 2.062 0.947 1.051", "H 2.601 2.397 1.113", "H 0.891 -1.573 -0.797", "H 0.750 -2.887 0.063", "H 0.502 -0.446 2.248", "H 1.924 -0.957 2.612"], "intermediate 1": ["F -1.983 1.947 1.893", "Si -0.671 1.484 0.919", "F 0.695 0.917 -0.090", "F 0.298 1.302 2.230", "Si -0.629 3.458 -0.342", "O -0.927 -1.570 -1.344", "O -1.463 0.059 0.454", "O 1.090 -3.007 -0.491", "O 2.324 -0.929 0.377", "H -1.656 4.446 0.080", "H -0.853 3.140 -1.778", "H 0.708 4.103 -0.229", "H 1.668 -0.163 0.220", "H -0.187 -2.186 -1.032", "H -1.718 -2.112 -1.523", "H -1.155 -0.876 -0.572", "H -2.351 -0.067 0.825", "H 0.861 -3.672 0.182", "H 1.573 -3.486 -1.188", "H 2.502 -0.988 1.334", "H 1.873 -1.800 0.075"], "saddle 2": ["F 0.443 -3.087 -0.775", "Si -0.298 -1.678 -0.784", "F -1.662 -2.053 -1.549", "F 0.332 -0.652 -1.829", "Si 2.493 -1.365 0.601", "O -2.675 0.848 0.513", "O -0.938 -1.125 0.613", "O 1.209 1.546 0.503", "O -0.956 2.209 -0.795", "H 2.392 -2.520 1.565", "H 3.259 -1.975 -0.543", "H 3.575 -0.540 1.263", "H -3.483 0.640 0.005", "H -2.075 1.470 -0.052", "H -1.079 3.175 -0.813", "H -2.139 0.000 0.621", "H -0.304 -0.884 1.311", "H 0.365 1.788 -0.019", "H 1.405 0.512 0.448", "H -0.915 1.929 -1.727", "H 1.052 1.763 1.443"], "the products' complex": ["F 3.270 -0.425 0.742", "Si 2.629 0.622 -0.261", "F 3.478 1.955 -0.112", "F 2.882 0.106 -1.738", "Si -0.167 -2.327 -0.845", "O -1.228 1.466 -1.452", "O 1.074 0.845 -0.030", "O -0.377 0.509 2.116", "O -2.479 0.952 0.616", "H -0.452 -1.466 -2.017", "H -0.558 -3.725 -1.154", "H -0.935 -1.848 0.328", "H -0.235 1.130 2.851", "H -1.405 0.829 -2.164", "H 1.284 -2.287 -0.540", "H -0.310 1.279 -1.154", "H 0.588 0.722 0.844", "H -1.743 0.741 1.277", "H -0.306 -0.381 2.501", "H -3.024 0.149 0.517", "H -1.987 1.155 -0.327"]}, "run_times": ["search by a learned potential (OrbMol-v2) plus a model of solvation, 2 runs (13 to 21 atoms): 310 to 1,466 s each on 16 vCPUs (AMD EPYC, Intel Xeon).", "convergence of saddles, with the descents to their ends, by B3LYP-D4 in C-PCM water, in PySCF, 5 runs (21 atoms): 472 to 1,286 s each on 8 vCPUs (AMD EPYC, Intel Xeon).", "relaxation of the lowest candidates by B3LYP-D4 in C-PCM water, in PySCF, 3 runs (21 atoms): 325 to 355 s each on 8 vCPUs (AMD EPYC, Intel Xeon).", "vibrations by B3LYP-D4 in C-PCM water, in PySCF, 5 runs (21 atoms): 294 to 415 s each on 16 vCPUs (AMD EPYC).", "def2-TZVPD single points in PySCF, in four functionals in SMD water, and in ωB97M-V also in C-PCM and a vacuum, 13 runs (3 to 21 atoms): 18 to 668 s each on 4 vCPUs (AMD EPYC, Intel Xeon).", "search by a learned potential (OrbMol-v2) plus a model of solvation, 4 runs (3 to 8 atoms): 10 to 93 s each on 4 vCPUs (AMD EPYC).", "relaxation of the lowest candidates by B3LYP-D4 in C-PCM water, in PySCF, 5 runs (3 to 13 atoms): 15 to 107 s each on 4 vCPUs (AMD EPYC).", "vibrations by B3LYP-D4 in C-PCM water, in PySCF, 5 runs (3 to 13 atoms): 7 to 149 s each on 4 vCPUs (AMD EPYC, Intel Xeon)."]}